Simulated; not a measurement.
{"formula": "Ba2Bi3", "space_group": "Immm", "property": "electron–phonon coupling and superconductivity", "method": {"name": "An attempt at harmonic phonons and their coupling to the electrons by linear response in r²SCAN, without spin–orbit coupling", "program": "dft", "known_error": "In our tests, several metals that have been made had an imaginary phonon in PBEsol, and of the 48 that didn't, three had one in r²SCAN."}, "notes": ["The second relaxation and the linear response have no dispersion forces."], "caution": "The crystal's structure or ground state is in some doubt; see the notes after the results.", "values": {"electron_phonon_coupling_lambda": null, "superconducting_temperature_K": null}, "structure": {"cell": {"a": 4.79, "b": 7.908, "c": 10.165}, "sites": [["Ba", "4i", 0, 0, 0.2766], ["Bi", "2b", 0, 0.5, 0.5], ["Bi", "4g", 0, 0.2955, 0]], "relaxed_in": "r²SCAN+rVV10", "starting_structure": "a measured one from the Crystallography Open Database"}, "measured": ["The measured superconducting critical temperature is 4.4 K (quoted by Philip et al., Physical Review B, 2023)."], "ground_state": {"method": "r²SCAN+rVV10", "program": "dft", "energy_above_hull_meV_per_atom": 0, "magnetic_order": "none"}, "notes_on_the_results": {"notes": ["No value is given. In r²SCAN it has an imaginary harmonic phonon, of 2.7i meV at q = (0.5, 0, 0.5) in the reciprocal axes of the cell that is given. The crystal may distort, or be held by its atoms' own motion, or the functional may be wrong. A mode this small can also come from too few k-points. In that phonon, Bi has 86% of the atoms' mean square displacement and Ba 14%. That displacement is 57% along a and 33% along b. Of the mean square motion between Bi and its nearest neighbours (Bi), 94% is along the bonds and the rest across them. The run stops at the first phonon past about 2.5i meV, so any that it hadn't reached may be more strongly imaginary. For the linear response, the crystal was first relaxed again in r²SCAN, where its volume is 2.2% larger. Spin–orbit coupling is left out, which may matter with Bi.", "The remaining notes are on the crystal's structure and ground state.", "Learned potentials relaxed some other structures of this formula and put them higher, and DFT didn't calculate them, so one may still be lower."]}, "run_times": {"this_property": ["r²SCAN single point (5 atoms, 45 k-points): 5 s on 4 vCPUs (AMD EPYC).", "r²SCAN relaxation (5 atoms, 192 k-points, 5 steps): 18 s on 4 vCPUs (AMD EPYC).", "r²SCAN relaxation (5 atoms, 540 k-points, 4 steps): 11 s on 16 vCPUs (AMD EPYC).", "r²SCAN DFPT electron–phonon coupling with its ground state, Boltzmann resistivity and Eliashberg equations, stopped early after an imaginary phonon (5 atoms, 432 k-points, 16-point q-mesh): 25 min on 60 vCPUs (Intel Xeon).", "Together these used 25 vCPU-hours."]}}